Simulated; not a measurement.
{"formula": "Fe7O2F14", "space_group": "P-1", "property": "refractive index and optical absorption", "method": {"name": "r²SCAN+U by independent particles, moved to HSE06's gap, without excitons, local fields, phonons or spin–orbit coupling", "program": "dft", "known_error": "We have no test on magnets, and in our tests on 54 other crystals with direct gaps over 1.2 eV, it missed the refractive index measured below the gap by 3% on average."}, "notes": ["In a magnet one shift for all transitions is crude, and those within an ion's own shell, which colour many such crystals, are missing.", "The onsets share the error of HSE06's gap. In our tests on 44 magnetic insulators of 3d metals, HSE06 missed the measured gap, mostly an edge of absorption, by 0.7 eV on average, and was usually too wide.", "Coordinates of k are in the reciprocal axes of the conventional cell.", "The remaining notes are on the crystal's structure and ground state.", "In our tests on five chlorides and bromides, the gap in r²SCAN with a U was up to 1.5 eV too narrow. We have tested no fluoride, whose gap may be several eV too narrow.", "r²SCAN+U can choose the wrong magnetic order, or give one to a crystal that really has none."], "caution": "Some of these results are doubtful; see the notes after them.", "structure": {"cell": {"a": 4.717, "b": 5.963, "c": 10.377, "alpha": 93.86, "beta": 90.16, "gamma": 92.14}, "sites": [["Fe", "1a", 0, 0, 0], ["Fe", "1c", 0, 0.5, 0], ["Fe", "1f", 0.5, 0, 0.5], ["Fe", "2i", 0.0127, 0.2329, 0.7431], ["Fe", "2i", 0.4962, 0.7185, 0.7489], ["O", "2i", 0.1659, 0.2496, 0.9098], ["F", "2i", 0.2367, 0.4734, 0.6805], ["F", "2i", 0.2395, 0.0242, 0.1856], ["F", "2i", 0.2374, 0.5149, 0.1688], ["F", "2i", 0.2442, 0.7882, 0.4029], ["F", "2i", 0.2546, 0.7271, 0.9195], ["F", "2i", 0.2557, -0.0016, 0.6595], ["F", "2i", 0.3169, 0.2373, 0.427]], "relaxed_in": "r²SCAN+U (U = 2.5 eV on Fe)", "starting_structure": "a calculated one from the Materials Project"}, "values": {"refractive_index_at_long_wavelengths": 1.71, "electronic_permittivity": 2.91, "refractive_index_at_589_nm": 1.71, "refractive_index_at_589_nm_by_polarisation": {"at 17° from a": 1.6, "at 8° from b": 1.69, "at 16° from c": 1.84}, "birefringence_at_long_wavelengths": 0.149, "birefringence_at_589_nm": 0.246, "abbe_number": null, "onset_of_direct_absorption_at_1_per_μm_eV": 1.65, "onset_above_band_gap_eV": 0.2, "onset_of_direct_absorption_at_10_per_μm_eV": 3.98, "direct_absorption_at_589_nm_per_μm": 0.2, "efficiency_of_an_ideal_solar_cell_0.5_μm_thick_by_direct_absorption_percent": 17.2}, "ground_state": {"method": "r²SCAN+U", "program": "dft", "energy_above_hull_meV_per_atom": 76, "magnetic_order": "ferrimagnetic"}, "notes_on_the_results": {"notes": ["Every transition is moved up by 0.60 eV, which makes the least direct gap 1.45 eV, as in HSE06. That is also its band gap.", "The transition across r²SCAN+U's least direct gap, at the zone-boundary point k = (0.5, −0.5, 0), is forbidden or nearly so: its Kane energy 2|p|²/m is under 0.01 eV. No transition at that point up to 3.0 eV higher has a mean Kane energy of 1 eV.", "Some polarisation reaches 1 per μm at 1.62 eV, and at 1.80 eV all of them do, a spread of 0.18 eV. The first polarisation lies at 41° from a and the last at 32° from b, 84° apart.", "Up to 8 eV, the mean ε₂, smoothed by 0.1 eV, has 5 peaks, of which the lowest in energy and the most prominent are 0.53 at 1.8 eV, 0.65 at 2.9 eV, 1.3 at 4.0 eV and 1.7 at 6.1 eV.", "Light of 589 nm lies above the direct gap, so the index there is the real part of a complex one, which we haven't tested and which can change fast with the wavelength. The mean index rises by 0.1706 from 656 to 486 nm, for an Abbe number of 4.2, which doesn't count, since the crystal absorbs at or near those wavelengths.", "Sunlight (AM1.5G) offers 30.9 mA/cm² above the band gap of 1.45 eV, of which a film 500 nm thick on a mirror, with no reflection at its front, absorbs 16.5. With only the radiative loss of a perfect absorber with that gap, a film's efficiency would be 17.2%."]}, "run_times": {"this_property": ["HSE06 single point with band energies (23 atoms, 24 k-points, bands at 5 k-points, spin-polarised): 93 s on 16 vCPUs (AMD EPYC).", "r²SCAN+U single point with independent-particle optics (23 atoms, 144 k-points, 72-point k-mesh for the optics, 217 bands, k·p interpolation between the k-points, spin-polarised): 1.9 min on 16 vCPUs (AMD EPYC).", "r²SCAN+U single point with independent-particle optics (23 atoms, 144 k-points, 1 k-point for the optics, 65 empty bands, spin-polarised): 3.8 min on 16 vCPUs (AMD EPYC).", "Together these used 2.0 vCPU-hours."]}}